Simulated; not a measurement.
{"formula": "YScPt2Ga4", "space_group": "Amm2", "property": "orbital make-up of the electronic states", "method": {"name": "r²SCAN, with Löwdin's projections of the states", "program": "our DFT code", "known_error": "In our tests on 61 crystals, our DFT code and VASP agreed within 0.05 eV on a centre and 1 point on a share nine times in ten, but another choice of orbitals often changes a share by 10 to 60% of itself, and typically moves a centre by 0.1 eV, or by 0.3 for an early metal's d and 0.7 for a metal's p."}, "notes": ["Our DFT code projects the states on free atoms' orbitals, made orthogonal by Löwdin's method, and our own script averages over energy, so counts and shares are approximate.", "A shell's centre is the mean energy of the middle 80% of its filled states, over all its element's atoms, and its marks are the means around their 10% and 90% points. Its count includes its share of the bonds, so a formally empty shell has one too.", "Energies are from the Fermi level, and states are counted down to −12 eV, or −17 for Y 4d, Sc 3d, Ga 4s and Ga 4p. A shell may have gaps between its marks, so its centre is a mean and needn't be a level. Weight in a distant band can pull a mark far out, and the centre too.", "Densities of states are of both spins, and are converged to about 5%, except beside narrow peaks and in dips. Those at the Fermi level are averaged over about 0.1 eV, so beside a steep edge they take in its tail.", "The rest of the states lies in shells that aren't named, such as most elements' outer s, or in no orbital, as between the atoms. Most metals' empty p shells aren't projected on, so their neighbours' counts and shares take in part of that weight.", "The d shells of Y and Sc are wide enough to take in part of the neighbours' states, so their weight in the filled states and at the Fermi level can be too high.", "These states are calculated without spin–orbit coupling, which would split Pt 5d."], "structure": {"cell": {"a": 6.584, "b": 4.303, "c": 9.94}, "sites": [["Y", "2a", 0, 0, 0], ["Sc", "2b", 0.5, 0, 0.1705], ["Pt", "2a", 0, 0, 0.2878], ["Pt", "2b", 0.5, 0, 0.8823], ["Ga", "4c", 0.2037, 0, 0.7122], ["Ga", "4c", 0.3052, 0, 0.4529]], "relaxed_in": "r²SCAN", "starting_structure": "a calculated one from the Open Quantum Materials Database"}, "values": {"filled_shells": {"Y 4d": {"electrons_per_atom": 2.1, "centre_eV": -2.86, "lower_mark_eV": -7.3, "upper_mark_eV": -0.3}, "Sc 3d": {"electrons_per_atom": 1.8, "centre_eV": -2.02, "lower_mark_eV": -6.1, "upper_mark_eV": -0.2}, "Pt 5d": {"electrons_per_atom": 8.9, "centre_eV": -3.82, "lower_mark_eV": -5.4, "upper_mark_eV": -2.2}, "Ga 4s": {"electrons_per_atom": 1.1, "centre_eV": -6.96, "lower_mark_eV": -9.6, "upper_mark_eV": -2.1}, "Ga 4p": {"electrons_per_atom": 2.3, "centre_eV": -3.34, "lower_mark_eV": -7.6, "upper_mark_eV": -0.6}}, "states_at_the_fermi_level_per_eV_per_atom": 0.35, "mean_states_per_eV_per_atom_in_ranges_from_the_fermi_level": {"−1.5 to 0 eV": 0.52, "−0.3 to 0 eV": 0.41, "0 to 0.3 eV": 0.28, "0 to 1.5 eV": 0.33}, "shares_at_the_fermi_level_percent": {"Ga 4p": 33, "Sc 3d": 25, "Y 4d": 19, "Pt 5d": 12, "Ga 4s": 3, "the rest": 7}, "states_at_the_fermi_level_per_eV_per_atom_of_its_element": {"Y 4d": 0.54, "Sc 3d": 0.71, "Pt 5d": 0.17, "Ga 4s": 0.022, "Ga 4p": 0.24}}, "ground_state": {"method": "r²SCAN", "program": "our DFT code", "energy_above_hull_meV_per_atom": 7, "magnetic_order": "none"}, "notes_on_the_results": {"notes": ["Within 1.5 eV of the Fermi level the density of states, per eV and atom and averaged over about 0.1 eV, is highest (0.69) at −1.30 eV. It stays above half of that from −1.73 to +0.03 eV, which reaches beyond those 1.5 eV. Within 1.5 eV of the Fermi level it is lowest (0.14) at +0.75 eV."]}, "run_times": {"this_property": ["Our DFT code, r²SCAN single point with density of states (8 atoms, 486 k-points, 2,890-point k-mesh for the density of states): 34 s on 16 vCPUs (AMD EPYC)."]}}